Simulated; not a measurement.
{"formula": "GaV4S8", "space_group": "F-43m", "property": "magnetic ground state among collinear orders", "method": {"name": "r²SCAN", "program": "dft", "known_error": "On metals of V to Ni other than oxides and halides in our tests, it told rightly whether a magnet has a net moment or is an antiferromagnet in 82 of 96, made strong magnets' net moments 14% too large on average, and gave moments to 13 of 22 that have no magnetic order."}, "notes": ["The moments are spins alone, and a site's is that within a sphere whose radius is about 0.4 of its atom's shortest bond.", "A label such as S1 counts that element's sites, in the structure's order.", "Without a U, r²SCAN can turn an insulating sulfide or selenide with moments into a metal, as r²SCAN did GaV₄S₈ in our tests, though most such metals had no gap in HSE06 either.", "r²SCAN can give a metal moments that are too large, or that the real one lacks, and can choose the wrong order."], "caution": "Some of these results are doubtful; see the notes after them.", "structure": {"cell": {"a": 9.702}, "sites": [["Ga", "4a", 0, 0, 0], ["V", "16e", 0.3938, 0.3938, 0.3938], ["S", "16e", 0.1357, 0.1357, 0.1357], ["S", "16e", 0.6284, 0.6284, 0.6284]], "relaxed_in": "r²SCAN", "starting_structure": "a measured one from the Crystallography Open Database"}, "values": {"magnetic_order": "ferromagnetic", "kind_of_order_is_decided_in_this_method": true, "net_moment_μB_per_formula_unit": 5.0, "magnetisation_T": 0.26, "site_moments_μB": {"V": 1.15, "S1": -0.04, "S2": -0.09}, "spin_polarisation_at_fermi_level_percent": -100, "whole_band_gap_of_the_insulating_spin_eV": 1.1, "list_of_orders": [{"order": "parallel spins", "energy_meV_per_magnetic_atom": 0}, {"order": "spins opposed in none of the V–V pairs at 2.91 Å, 2/3 at 3.95 Å and 2/3 at 5.96 Å", "energy_meV_per_magnetic_atom": 15.3}, {"order": "spins opposed in 2/3 of the V–V pairs at 2.91 Å, none at 3.95 Å and 2/3 at 5.96 Å", "energy_meV_per_magnetic_atom": 87}, {"order": "spins opposed in 2/3 of the V–V pairs at 2.91 Å, 2/3 at 3.95 Å and 1/3 at 5.96 Å", "energy_meV_per_magnetic_atom": 96}]}, "measured": ["Measured on GaV4S8 (R3m): ordered moment 0.3 μB (for V, the larger of two sites' moments, at 1.5 K, by neutron diffraction, on a powder).", "Measured on GaV4S8 (rhombohedral lacunar spinel, R3m): ordered moment 0.22 μB (for V, 1.5 K, powder neutron diffraction).", "Measured: saturation moment per atom 0.062 μB."], "ground_state": {"method": "r²SCAN", "program": "dft", "energy_above_hull_meV_per_atom": 0}, "notes_on_the_results": {"notes": ["By their coarse meshes of k-points, the list's energies can be several meV off.", "The polarisation is averaged over about 0.1 eV, and is negative since it favours the minority spin.", "This is the lowest state found from six collinear starts. The list's distances and energies, per V, are from rougher runs with fewer k-points, on the structure relaxed from parallel spins. With the two compared states relaxed and with the full k-points, the best other state lies 13.5 meV per V higher. The list leaves out further states, from +97 up.", "The V ions lie on a symmetry axis and, by a rough count from the net moment, may have their d level partly filled, and no run started from a Jahn–Teller distortion that alternates from ion to ion. So r²SCAN could have missed a gap that needs such a distortion, or an order of the orbitals or charges.", "It is a half-metal, with its gap in the majority spin."]}}